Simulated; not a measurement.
{"formula": "CsLaCdTe3", "space_group": "Cmcm", "property": "dielectric response", "method": {"name": "r²SCAN perturbation theory for the field, and r²SCAN+rVV10 finite displacements for the vibrations, at 0 K", "program": "dft", "known_error": "In our tests against measurements, in r²SCAN, electronic permittivities of main-group and closed-shell compounds were typically 4% too high (65 crystals), and static ones under 20 were 4% off (85, mostly measured at room temperature)."}, "notes": ["The indices and the reflectance, at normal incidence, hold well below the gap and above the vibrations, and the polarisability is by Clausius and Mossotti's relation. A single permittivity is a mean over directions, and the single index and the reflectance follow from the mean electronic permittivity. The principal indices are listed lowest first, and the birefringence is their spread.", "Tensors have x along a and y in the plane of a and b, and a Born tensor is that of the atom at its site's listed position, with a row for each direction of the field. An element's sites are numbered in the structure's order.", "The listed frequencies are harmonic, at Γ and transverse, with each degenerate set given once. Stability away from Γ wasn't calculated.", "The values leave out spin–orbit coupling.", "The remaining notes are on the crystal's structure and ground state.", "The gap in r²SCAN+rVV10 is typically 20 to 30% too narrow, by our tests.", "With spin–orbit coupling a gap in r²SCAN+rVV10 is usually too narrow, so it needn't be nearer the real one than the gap without."], "values": {"static_permittivity": 10.8, "electronic_permittivity": 5.85, "ionic_permittivity": 4.97, "refractive_index": 2.42, "principal_refractive_indices": [2.179, 2.527, 2.535], "birefringence": 0.356, "reflectance_below_the_gap": 0.172, "electronic_polarisability_Å3_per_formula_unit": 34.8, "static_permittivity_tensor": [[12.7, 0, 0], [0, 7.02, 0], [0, 0, 12.7]], "electronic_permittivity_tensor": [[6.38, 0, 0], [0, 4.75, 0], [0, 0, 6.42]], "born_charges_e": [{"site": "Cs", "mean": 1.4, "tensor": [[1.13, 0, 0], [0, 1.8, 0], [0, 0, 1.29]]}, {"site": "La", "mean": 3.55, "tensor": [[4.5, 0, 0], [0, 1.76, 0.43], [0, 0.47, 4.41]]}, {"site": "Cd", "mean": 1.6, "tensor": [[1.98, 0, 0], [0, 0.84, 0], [0, 0, 1.97]]}, {"site": "Te1", "mean": -2.25, "tensor": [[-2.27, 0, 0], [0, -1.19, 0], [0, 0, -3.29]]}, {"site": "Te2", "mean": -2.15, "tensor": [[-2.66, 0, 0], [0, -1.61, 0.09], [0, 0.22, -2.19]]}], "infrared_active_frequencies_cm-1": [23, 53, 54, 54, 57, 67, 68, 96, 106, 115, 116, 116, 129, 139, 159, 161], "permittivity_that_each_adds": [0.08, 0.0, 0.28, 0.07, 0.01, 0.53, 0.14, 0.0, 1.74, 0.01, 1.29, 0.29, 0.28, 0.09, 0.12, 0.03], "other_optical_frequencies_cm-1": [37, 39, 40, 42, 54, 57, 63, 86, 88, 96, 103, 105, 116, 116, 124, 136, 158], "highest_polar_longitudinal_frequency_cm-1": 167}, "structure": {"cell": {"a": 4.661, "b": 16.607, "c": 12.196}, "sites": [["Cs", "4c", 0, 0.2535, 0.25], ["La", "4a", 0, 0, 0], ["Cd", "4c", 0, 0.5397, 0.25], ["Te", "4c", 0, 0.9351, 0.25], ["Te", "8f", 0, 0.3706, 0.5549]], "relaxed_in": "r²SCAN+rVV10", "starting_structure": "a measured one from the Crystallography Open Database"}, "ground_state": {"method": "r²SCAN+rVV10", "program": "dft", "energy_above_hull_meV_per_atom": 0, "magnetic_order": "none"}, "notes_on_the_results": {"notes": ["Of the 4.97 that the ions add to the mean permittivity, 1.74 comes from the vibration at 106 cm⁻¹ (kinetic energy 60% La and 39% Te), 1.29 from that at 116 cm⁻¹ (48% La, 36% Te and 16% Cd) and 0.53 from that at 67 cm⁻¹ (81% Cs and 14% Te). The lowest vibration that adds 0.1 or more is at 54 cm⁻¹ (56% Cs, 28% Te and 14% La), and adds 0.28. The polar vibrations' mean frequency, weighted by what each adds and taken over inverse squares, is 92 cm⁻¹. That leaves out those under 54 cm⁻¹, which together add only 0.09.", "The lowest optical vibration's kinetic energy is 45% Te, 27% Cs and 27% La, and the highest one's 44% Cd, 38% Te and 18% La.", "The structure's symmetry forbids piezoelectricity."]}, "run_times": {"this_property": ["r²SCAN+rVV10 finite-difference Γ-point phonons with their ground state (12 atoms, 48 k-points): 80 s on 16 vCPUs (AMD EPYC).", "r²SCAN DFPT permittivity and Born charges with their ground state (12 atoms, 48 k-points, further k-points of its own for the field's response): 75 s on 16 vCPUs (AMD EPYC).", "Together these used 41 vCPU-minutes."]}}